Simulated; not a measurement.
{"subject": "ZnTe with In on 3.12% of the Zn sites (5.6×10²⁰ cm⁻³)", "series": ["Dopants on 3.12% of the Zn sites of ZnTe (5.6×10²⁰ cm⁻³)", "In on Zn in ZnTe"], "host": {"name": "ZnTe", "space_group": "F-43m", "conventional_vectors_ang": {"a": [6.081, 0.0, 0.0], "b": [0.0, 6.081, 0.0], "c": [0.0, 0.0, 6.081]}, "about": "Its lattice was relaxed beforehand in our DFT code, with r²SCAN+rVV10.", "conduction_edge_at": "Γ", "valence_edge_at": "Γ"}, "cell": {"about": "One neutral dopant in a periodic cell with the undoped lattice, so the dopants form an ordered array, all of them substitutional, with no pairs, clusters or compensating defects. It doesn't show whether so much can be dissolved, or how much of it would be active in a real sample. In particular, one neutral dopant can't form a negative DX centre by taking another's electron.", "formula": "Zn31Te32In", "nearest_dopants_apart_ang": 12.2, "vectors_ang": [[12.163, 0.0, 0.0], [0.0, 12.163, 0.0], [0.0, 0.0, 12.163]]}, "structure": {"method": "r²SCAN in VASP 6.6.1 (our patched build), on a k-mesh of 3×3×3, through Γ, with our own optimiser. PBEsol first relaxed 6 starts with no symmetry in a cell of 64 atoms: the dopant on its site, with its neighbours moved out or in, with a bond broken in either of two ways, and shaken. r²SCAN then relaxed the lowest few there, each with the symmetry that it nearly had, and the best once more with no symmetry and a bond stretched. A form with less symmetry is taken only if it's lower by about 0.03 eV. In r²SCAN, a dopant whose valence differs from the replaced atom's began with a moment, and unless one is given lost it, or was lower without it. A hybrid's own relaxation, which wasn't run, might trap a carrier that this leaves free.", "site": "Zn site, beside 4 Te", "point_group": "-43m", "keeps_the_site's_symmetry": true, "dopant's_move_ang": 0.0, "bonds_ang": ["Te 2.895", "Te 2.895", "Te 2.895", "Te 2.895"], "moment_bohr_magnetons": 0.91, "the_replaced_atom's_bonds_ang": ["Te 2.633", "Te 2.633", "Te 2.633", "Te 2.633"], "atoms_near_the_dopant_ang": ["In 0.000 0.000 0.000", "Te 1.671 1.671 1.671", "Te 1.671 -1.671 -1.671", "Te -1.671 1.671 -1.671", "Te -1.671 -1.671 1.671"]}, "lattice_strain": {"method": "r²SCAN in VASP 6.6.1 (our patched build): the doped cell's stress, less the undoped cell's and corrected for the plane waves' cutoff and the forces left on its atoms, over the host's stiffness. This is the strain that would free the cell, to first order, averaged over the dopant's orientations. It includes the free carriers' own effect. The bands below are at the undoped lattice, and the gap's further change is the undoped host's under this strain, in r²SCAN.", "known_error": "Against measured lattices, for 17 dopants in Si, Ge, diamond, GaAs, GaSb and two oxides, the median error in the strain over the dopants' density was 0.25 Å³, or 9%, with every sign right, which passed our check. In those oxides, Nb's in SrTiO₃ was 1% too large, and Sn's in In₂O₃ 37% too small. It has no layered host.", "mean_linear_strain_percent": 0.416, "linear_strain_over_the_dopants'_density_ang3": 7.48, "gap's_further_change_eV": -0.064}, "bands": {"method": "Each method is a self-consistent run in VASP 6.6.1 (our patched build) on the structure above, with a Gaussian smearing of 0.08 eV and no spin–orbit coupling. Our own script unfolds its orbitals by projecting them on the host's Bloch states. A doped cell's band edge is where most of the weight of the host's edge state has gone, so the dopant's own states may lie in the gap beyond it. Where the dopant splits degenerate states, an edge or valley is the mean of those that fold onto one k-point of the cell. Changes are from the same cell with no dopant, and an edge's own shift is against the mean potential at the cores of the host's atoms beyond the dopant's neighbours. A share on an atom is that of the weight within all the atoms' spheres. Carriers count as free where over half of their orbital (or 35%, if that gives a whole number of them) lies on the host's few states nearest the edge, or nearly all on its nearest dozen, and the edge itself holds some. Two filled orbitals that share one such state evenly count as one. The plane waves reach 430 eV, with the PAW files In_d_GW, Te_GW and Zn_GW. Levels are from the doped cell's valence edge, and their ranges are over the k-points that were run. The dopant's own are the states with over a quarter of their weight on it, within the energies that were looked at. For these levels, an edge that isn't well defined is taken as the undoped cell's, aligned by the potential at the cores, or, in a cell with no free carriers or partly filled band, as its lowest empty level, if that is higher.", "known_error": "Which of a dopant's carriers are bound, and its own levels, weren't checked against measurements, and one dopant in a cell can't be a mixture of charge states. Mo on 6.25% of In₂O₃'s In sites has no free electrons here in HSE06, though measured Mo-doped films have 2 to 5×10²⁰ cm⁻³. In our tests on F in ZnO and Al in Si, a cutoff of 620 eV with finer grids moved the meta-GGAs' change of gap, Fermi level and mass by at most 1%. For Al in 54 atoms of Si, a finer k-mesh moved HSE06's by 3%, 1% and under 1%. The array's shape matters. For 147 dopants in two shapes of cell, scaled to one concentration, r²SCAN's change of gap differed by a median of 0.012 eV (28% of it), and for one in ten by over 0.04 eV, or more than its own size.", "r²SCAN, a meta-GGA": {"k_mesh": "5×5×5, through Γ", "spin": "It was started with a moment, and the array's moments are all parallel. An edge's level is the two spins' mean.", "outcome": "The dopant mixes so strongly with the host's conduction band that its electrons are neither clearly free nor clearly bound, so they are given no number, Fermi level or mass.", "moment_bohr_magnetons": {"cell": 0.92, "in_the_dopant's_sphere": 0.25, "in_its_neighbours'": 0.4}, "undoped_gap_eV": 1.862, "conduction_edge": {"note": "It isn't well defined, since the dopant spreads its weight over levels that lie well apart.", "split_in_the_minority_spin_between": [{"shift_eV": -0.143, "weight_percent": 53}, {"shift_eV": 0.076, "weight_percent": 45}]}, "valence_edge": {"shift_eV": 0.001, "weight_kept_percent": 99, "on_the_dopant_percent": 0.4, "minority_spin_over_majority_eV": 0.011}, "gap_between_the_cell's_filled_and_empty_bands_at_the_k_points_run_eV": -0.144, "next_valleys": [{"band": "conduction", "at": "L", "from_the_edge_when_undoped_eV": 0.355, "change_eV": null}], "impurity_bands_in_the_gap": [{"spin": "majority", "mean_eV": 1.77, "range_eV": [1.44, 1.86], "filled_percent": 96, "on_the_dopant_percent": 35, "on_its_neighbours_percent": 47, "can_hold_electrons": 1}], "dopant's_own_levels": [{"shell": "s", "lies": "in the gap", "spin": "majority", "mean_eV": 1.77, "range_eV": [1.44, 1.86], "filled_percent": 96, "on_the_dopant_percent": 35}, {"shell": "s", "lies": "in the conduction band", "spin": "minority", "mean_eV": 2.13, "range_eV": [1.91, 2.23], "filled_percent": 3, "on_the_dopant_percent": 36}], "energies_looked_at_eV": [-1.0, 3.3], "notes": ["The cell's own gap is negative, as its filled and empty bands overlap."]}, "TASK, a meta-GGA made for band gaps": {"k_mesh": "5×5×5, through Γ", "spin": "It was started with a moment, and the array's moments are all parallel. An edge's level is the two spins' mean.", "outcome": "It gives no free carriers.", "moment_bohr_magnetons": {"cell": 1.0, "in_the_dopant's_sphere": 0.18, "in_its_neighbours'": 0.42}, "undoped_gap_eV": 2.639, "conduction_edge": {"note": "It isn't well defined, since the dopant spreads its weight over levels that lie well apart.", "split_in_the_minority_spin_between": [{"shift_eV": -0.331, "weight_percent": 22}, {"shift_eV": 0.006, "weight_percent": 75}]}, "valence_edge": {"shift_eV": -0.003, "weight_kept_percent": 99, "on_the_dopant_percent": 0.4, "minority_spin_over_majority_eV": 0.014}, "gap_between_the_cell's_filled_and_empty_bands_at_the_k_points_run_eV": 0.275, "next_valleys": [{"band": "conduction", "at": "L", "from_the_edge_when_undoped_eV": 0.259, "change_eV": null}], "conduction_band_at_the_level_that_one_electron_for_each_dopant_would_reach": {"slope_over_the_undoped_band's": 0.96, "at_each_pair_of_k_points": [0.95, 0.97], "with_only_the_seven_nearest_put_down_to_the_array": 0.95, "with_the_array's_own_slowing": 0.91, "weight_kept_percent": 84, "on_the_dopant_percent": 1.0, "mostly_in_its_shell": "s", "on_the_replaced_atom_when_undoped_percent": 1.7}, "impurity_bands_in_the_gap": [{"spin": "majority", "mean_eV": 1.97, "range_eV": [1.71, 2.04], "filled_percent": 100, "on_the_dopant_percent": 28, "on_its_neighbours_percent": 56, "can_hold_electrons": 1}], "dopant's_own_levels": [{"shell": "s", "lies": "in the gap", "spin": "majority", "mean_eV": 1.97, "range_eV": [1.71, 2.04], "filled_percent": 100, "on_the_dopant_percent": 28}, {"shell": "s", "lies": "in the gap", "spin": "minority", "mean_eV": 2.62, "range_eV": [2.31, 2.7], "filled_percent": 0, "on_the_dopant_percent": 35}], "energies_looked_at_eV": [-1.1, 4.0]}, "LAK, a meta-GGA made for gaps and bonding": {"k_mesh": "5×5×5, through Γ", "spin": "It was started with a moment, and the array's moments are all parallel. An edge's level is the two spins' mean.", "outcome": "It gives no free carriers.", "moment_bohr_magnetons": {"cell": 0.99, "in_the_dopant's_sphere": 0.23, "in_its_neighbours'": 0.42}, "undoped_gap_eV": 2.136, "conduction_edge": {"note": "It isn't well defined, since the dopant spreads its weight over levels that lie well apart.", "split_in_the_minority_spin_between": [{"shift_eV": -0.115, "weight_percent": 49}, {"shift_eV": 0.044, "weight_percent": 49}]}, "valence_edge": {"shift_eV": 0.004, "weight_kept_percent": 99, "on_the_dopant_percent": 0.4, "minority_spin_over_majority_eV": 0.011}, "gap_between_the_cell's_filled_and_empty_bands_at_the_k_points_run_eV": 0.147, "next_valleys": [{"band": "conduction", "at": "L", "from_the_edge_when_undoped_eV": 0.255, "change_eV": null}], "impurity_bands_in_the_gap": [{"spin": "majority", "mean_eV": 1.79, "range_eV": [1.49, 1.87], "filled_percent": 100, "on_the_dopant_percent": 32, "on_its_neighbours_percent": 50, "can_hold_electrons": 1}], "dopant's_own_levels": [{"shell": "s", "lies": "in the gap", "spin": "majority", "mean_eV": 1.79, "range_eV": [1.49, 1.87], "filled_percent": 100, "on_the_dopant_percent": 32}, {"shell": "s", "lies": "in the conduction band", "spin": "minority", "mean_eV": 2.41, "range_eV": [2.19, 2.53], "filled_percent": 0, "on_the_dopant_percent": 34}], "energies_looked_at_eV": [-1.0, 3.4]}, "no_result": {"HSE06": "It wasn't run in this cell."}, "agreement": "The methods that give one agree on the number of free carriers."}, "run_times": ["PBEsol relaxation of a doped cell in VASP, 6 runs (64 atoms): 287 to 550 s each on 16 vCPUs (AMD EPYC, Intel Xeon).", "r²SCAN relaxation of a doped cell in VASP, 3 runs (64 atoms): 1,791 to 11,889 s each on 32 vCPUs (AMD EPYC, Intel Xeon).", "r²SCAN stress of the doped cell in VASP (64 atoms): 3,040 s on 32 vCPUs (Intel Xeon).", "r²SCAN stress of the undoped cell in VASP (64 atoms): 1,825 s on 32 vCPUs (Intel Xeon).", "r²SCAN bands of the doped cell in VASP (64 atoms): 2,571 s on 32 vCPUs (AMD EPYC).", "r²SCAN bands of the undoped cell in VASP (64 atoms): 1,774 s on 32 vCPUs (Intel Xeon).", "TASK bands of the doped cell in VASP (64 atoms): 2,477 s on 32 vCPUs (Intel Xeon).", "TASK bands of the undoped cell in VASP (64 atoms): 1,918 s on 32 vCPUs (AMD EPYC).", "LAK bands of the doped cell in VASP (64 atoms): 4,117 s on 32 vCPUs (AMD EPYC).", "LAK bands of the undoped cell in VASP (64 atoms): 2,993 s on 32 vCPUs (AMD EPYC)."]}